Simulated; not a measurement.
{"formula": "Tl2CdBr3F", "space_group": "Immm", "property": "electric field gradients and quadrupole couplings", "method": {"name": "r²SCAN+rVV10", "program": "dft", "known_error": "In our tests on 74 crystals, 83 quadrupole couplings of various elements lay typically 10% from the measured ones, and within 25% four times in five, though small ones can be far off."}, "notes": ["The gradients are for atoms at rest. Vzz is the tensor's principal value of largest size. A coupling is the size of eQVzz/h, for the isotope's tabulated quadrupole moment Q (Stone, IAEA, INDC(NDS)-0833, 2021). A site's number counts its element's sites in the structure's order.", "Spin–orbit coupling is left out, which can move the gradients at and beside Tl. In our tests it moved some heavy elements' by next to nothing, and Bi's in Bi₂Se₃ by over half.", "We haven't compared a gradient at Tl with measurement, so the known error doesn't cover it.", "The remaining notes are on the crystal's structure and ground state.", "Without spin–orbit coupling, the gap in r²SCAN+rVV10 of a halide of Tl or Pb is typically about 10% too narrow.", "With spin–orbit coupling a gap in r²SCAN+rVV10 is usually too narrow, so it needn't be nearer the real one than the gap without."], "values": {"sites": {"Tl": {"Vzz_1e21_V_per_m2": -3.12, "asymmetry": 0.08}, "Cd": {"Vzz_1e21_V_per_m2": -8.93, "asymmetry": 0.09}, "Br1": {"Vzz_1e21_V_per_m2": 15.7, "asymmetry": 0.24, "Vzz_axis": "along b (towards a neighbouring Cd)", "isotope": "79Br", "quadrupole_coupling_size_MHz": 117, "highest_NQR_line_MHz": 59.1}, "Br2": {"Vzz_1e21_V_per_m2": 10.4, "asymmetry": 0.64, "Vzz_axis": "along c (towards a neighbouring Cd)", "isotope": "79Br", "quadrupole_coupling_size_MHz": 77.5, "highest_NQR_line_MHz": 41.3}, "F": {"Vzz_1e21_V_per_m2": 11.1, "asymmetry": 0.04}}}, "structure": {"cell": {"a": 4.315, "b": 5.425, "c": 17.179}, "sites": [["Tl", "4i", 0, 0, 0.3524], ["Cd", "2a", 0, 0, 0], ["Br", "2d", 0.5, 0, 0.5], ["Br", "4i", 0, 0, 0.1628], ["F", "2b", 0, 0.5, 0.5]], "relaxed_in": "r²SCAN+rVV10", "starting_structure": "a calculated one from the Alexandria database"}, "ground_state": {"method": "r²SCAN+rVV10", "program": "dft", "energy_above_hull_meV_per_atom": 50, "magnetic_order": "none"}, "notes_on_the_results": {"notes": ["By Löwdin's projections, Br1's p orbital along the axis of Vzz holds 1.81 electrons, and the two across it 1.83 each on average; Br2's p orbital along the axis of Vzz holds 1.79 electrons, and the two across it 1.83 each on average. These counts move charge from anions to cations, so they compare only between sites with like neighbours, and to about 0.03 electron. In our tests an imbalance of under 0.2 electron followed the gradient poorly."]}, "run_times": {"this_property": ["r²SCAN+rVV10 single point with electric field gradients (7 atoms, 240 k-points): 21 s on 4 vCPUs (Intel Xeon).", "r²SCAN+rVV10 single point (7 atoms, 240 k-points): 25 s on 4 vCPUs (Intel Xeon).", "Together these used 3.1 vCPU-minutes."]}}